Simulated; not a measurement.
{"material": "amorphous Al₆₉Zr₁₆Ti₁₀Hf₅ oxide", "nominal_atomic_percent": {"Al": 25.99, "Hf": 1.88, "O": 62.34, "Ti": 3.77, "Zr": 6.03}, "how_its_cells_were_made": "The learned potential PET-MAD-S 1.6 cooled 6 melts of about 100 atoms (starting temperature 3100 to 3300 K) at 67 to 73 K/ps, with its pressure corrected to DFT's, to 45% of their starting temperature, and then to 300 K in a few ps. VASP, in r²SCAN+rVV10 without spin, then relaxed each glass's atoms and volume at 0 K. Springs kept the hot anions from pairing. So fast a quench leaves more disorder than a real glass has, and the composition may really crystallise or unmix.", "cell": "Number 1 of 6. One cell's values scatter about the glass's.", "atoms_in_the_cell": {"Al": 26, "Hf": 2, "O": 63, "Ti": 4, "Zr": 6}, "structure": {"method": "A learned potential's quench, last relaxed in r²SCAN+rVV10 by our DFT code.", "cubic_cell_side_angstrom": 10.4, "positions_angstrom": {"Al": [[0.91, 3.43, 5.5], [5.15, 0.69, 2.61], [0.35, 5.51, 3.81], [0.1, 2.91, 2.52], [8.49, 0.68, 8.13], [6.9, 8.69, 6.36], [2.73, 1.67, 0.54], [6.71, 1.14, 5.8], [7.99, 5.84, 7.96], [8.58, 3.63, 4.86], [9.67, 8.18, 9.36], [7.98, 0.96, 3.14], [1.34, 10.01, 10.06], [7.95, 6.59, 4.74], [0.93, 2.14, 8.05], [10.04, 7.09, 6.56], [7.9, 3.28, 9.91], [2.78, 6.13, 5.91], [4.57, 9.71, 7.41], [3.66, 2.35, 6.08], [2.42, 7.49, 8.55], [1.8, 8.8, 6.14], [8.96, 0.53, 0.58], [10.35, 5.07, 9.17], [4.62, 6.15, 1.58], [4.4, 9.51, 0.02]], "Hf": [[2.09, 0.96, 3.59], [6.49, 8.53, 2.77]], "O": [[1.42, 1.21, 9.43], [5.73, 8.19, 7.64], [3.51, 2.67, 9.7], [5.08, 4.63, 2.33], [2.98, 8.89, 7.42], [1.45, 0.0, 5.37], [4.22, 1.87, 1.6], [0.05, 10.03, 0.82], [5.07, 10.39, 9.08], [1.43, 6.92, 6.91], [2.9, 6.72, 1.6], [4.32, 5.38, 5.37], [2.65, 7.7, 4.95], [4.28, 3.61, 7.41], [1.63, 5.0, 4.98], [7.03, 1.63, 7.59], [1.02, 3.76, 8.78], [9.29, 10.11, 3.96], [8.17, 10.06, 6.49], [6.48, 0.0, 3.7], [1.32, 9.42, 2.92], [1.66, 6.0, 9.67], [2.87, 10.22, 0.51], [5.4, 9.71, 1.42], [9.94, 5.12, 0.49], [5.73, 10.08, 6.12], [3.89, 1.0, 7.16], [6.82, 7.95, 4.74], [8.66, 4.37, 8.74], [5.57, 2.61, 5.63], [3.76, 10.12, 3.37], [7.49, 4.24, 0.97], [8.77, 9.67, 9.2], [9.57, 7.59, 0.62], [3.55, 6.17, 7.78], [4.83, 7.42, 2.99], [6.09, 7.0, 0.92], [9.18, 1.77, 1.99], [0.52, 2.25, 4.21], [7.29, 4.9, 5.02], [9.74, 6.53, 4.89], [9.77, 6.6, 8.33], [0.61, 6.93, 2.71], [6.3, 5.31, 7.62], [10.39, 8.82, 6.39], [1.24, 4.49, 2.28], [7.51, 6.76, 9.4], [8.12, 7.13, 2.81], [1.52, 1.93, 1.82], [1.04, 8.55, 9.19], [10.0, 1.23, 7.28], [8.09, 9.83, 1.76], [1.93, 2.68, 6.68], [6.55, 2.0, 2.43], [4.41, 5.29, 10.22], [9.75, 3.91, 6.12], [8.13, 7.09, 6.62], [8.05, 1.92, 4.77], [3.27, 2.22, 4.42], [9.49, 4.24, 3.42], [3.89, 7.98, 9.72], [8.69, 1.72, 9.71], [6.19, 2.8, 9.99]], "Ti": [[5.67, 3.23, 1.44], [1.17, 5.92, 1.22], [9.91, 0.09, 5.66], [5.63, 4.47, 6.04]], "Zr": [[2.96, 8.23, 3.06], [3.05, 4.48, 8.94], [8.04, 6.16, 0.95], [9.9, 8.78, 2.38], [5.45, 6.75, 9.06], [5.17, 1.95, 8.49]]}}, "density": {"method": "The volume that VASP's r²SCAN+rVV10 gave after the learned potential's quench.", "known_error": "It was 4% from the measured density (root mean square) in 45 oxide glasses and dense films.", "g_per_cm3": 4.14}, "thermal_conductivity": {"method": "Calculated by the harmonic theory of Allen and Feldman, in r²SCAN+rVV10 without spin, by our plane-wave PAW DFT code. That relaxed the cell's atoms again at its volume, to 0.003 eV/Å, and found its force constants by perturbation theory, at 500 eV and Γ. They were interpolated to 4×4×4 wavevectors, with the long-ranged forces of the Born charges. A mode's diffusivity sums its couplings to the others by the heat flux, and we gave that sum's delta function a Gaussian's standard deviation of 1.4 meV, which is four spacings of the lower half of the modes. The modes have Bose–Einstein statistics, and the structure is frozen at every temperature. Anharmonicity, the long free paths of sound waves, any electrons' heat and a film's interfaces are left out.", "known_error": "It usually reads low, and it failed its check on films. For about 55 bulk oxide glasses at room temperature, it gave a median 0.8 of the measured value, and 0.65 to 1.1 for eight in ten. About a quarter of those were measured as diffusivities, which we multiplied by our own heat capacities. For 19 oxide and nitride films the median was 0.8 too, but that range was 0.5 to 1.6, and it predicted the changes between one laboratory's films no better than assuming none. In–Zn and In–Ga–Zn oxides read 0.45 to 0.75, and no oxide of Hf or Zr could be checked. Other temperatures are nearly unchecked, and the cold values can be much lower still, as Si₃N₄'s was at 100 K.", "cautions": ["Some of these results are doubtful; see the notes after them."], "at_300_k_w_per_m_k": 1.19, "along_x_y_and_z_at_300_k_w_per_m_k": [1.26, 1.18, 1.11], "by_temperature_w_per_m_k": {"100 K": 0.465, "150 K": 0.721, "200 K": 0.923, "250 K": 1.07, "300 K": 1.19, "400 K": 1.33, "500 K": 1.41, "600 K": 1.46}, "notes_on_the_results": {"cautions": ["In this cell, some interpolated modes away from Γ are imaginary, and are left out."]}}, "dielectric_response": {"method": "Perturbation theory in r²SCAN+rVV10 by our DFT code, on a shifted 2×2×2 mesh, with the ions' part from the harmonic modes at Γ. One soft mode can dominate that part in a cell.", "known_error": "These weren't themselves checked against measurements. In 356 oxide cells both constants were a median 2% above those of a method in VASP, whose static constant erred by about 25% against measured oxides. That one was 1.6 to 1.8 times too high for five of nine films with much La or Zr, and only 0.4 to 0.6 of the four highest measured constants, those of Nb₂O₅, SrTa₂O₆, LaLuO₃ and a bismuth borate.", "electronic_dielectric_constant": 3.52, "static_dielectric_constant": 16.6, "mean_born_charges_e": {"Al": 2.94, "Hf": 4.8, "O": -2.09, "Ti": 4.28, "Zr": 4.76}}, "run_times": ["r²SCAN+rVV10 relaxation, perturbation theory with a field and Allen–Feldman sums in our DFT code (101 atoms): 427 s on 16 vCPUs (AMD EPYC)."]}